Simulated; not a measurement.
{"formula": "Ag6(PF6)F6", "space_group": "R-3", "property": "magnetic moments under pressure", "method": {"name": "r²SCAN, from cells of slightly less and more volume with the shape and atoms relaxed, at 0 K", "program": "dft", "known_error": "In our tests of r²SCAN on three strongly magnetic metals, the net moment's fall with pressure was within 12% of the measured one in two of them, but three times too small in YFe₂, and in 29 crystals whose d ln m/d ln V was 1 or more, another meta-GGA found no magnetic order in half, and typically differed by a factor of two in the rest."}, "notes": ["The remaining notes are on the crystal's structure and ground state.", "Without a U, r²SCAN can turn an insulating oxide or halide with moments into a metal.", "r²SCAN can give a metal moments that are too large, or that the real one lacks, and can choose the wrong order."], "caution": "Some of these results are doubtful; see the notes after them.", "values": {"log_moment_slope_with_log_volume": 0.01, "hydrostatic_bulk_modulus_GPa": 40.3}, "structure": {"cell": {"a": 10.162, "c": 9.774}, "sites": [["Ag", "18f", 0.0343, 0.2412, 0.6434], ["P", "3a", 0, 0, 0], ["F", "18f", 0.0174, 0.2319, 0.3926], ["F", "18f", 0.0571, 0.1492, 0.9045]], "relaxed_in": "r²SCAN", "starting_structure": "a calculated one from the Open Quantum Materials Database"}, "ground_state": {"method": "r²SCAN", "program": "dft", "energy_above_hull_meV_per_atom": 36, "magnetic_order": "ferromagnetic", "kind_of_order_is_decided_in_this_method": false}, "notes_on_the_results": {"notes": ["With 2% less and more volume (steps of 0.02 in ln V), and the shape and atoms relaxed, in the same magnetic order, the pressure changes by +0.85 and −0.76 GPa, which is a bulk modulus of 40.3 GPa. Each 1% of volume changes a by 0.15% and c by 0.70%.", "The integral of the spin density's size, which is 0.06 μB per atom, changes by −0.02% when squeezed and by +0.01% when stretched, so d ln m/d ln V is 0.01. The net moment doesn't change.", "In this method a strain lowers the structure's energy, so it is mechanically unstable, and these results are for it with its symmetry kept.", "The remaining notes are on the crystal's structure and ground state.", "The magnetic order is undecided, since a rougher run with opposed spins, which are slight within the atomic spheres, ended near or below parallel spins and wasn't followed up.", "The ground state's Fermi level lies about 0.2 eV below a gap of about 1.5 eV, with 1 hole between them for every 19 atoms."]}, "run_times": {"this_property": ["r²SCAN relaxation in a fixed cell, 5 runs (19 atoms, 320 k-points, spin-polarised): from 24 s (1 step) to 83 s (6 steps) on 16 vCPUs (AMD EPYC), summing to 4.2 min."]}}